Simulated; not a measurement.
{"material": "GaS on SnS", "family": "stacked monolayers of unlike semiconductors", "design": {"first": "SnS", "second": "GaS"}, "what": "The band offsets of one monolayer on another. The barrier for an electron is the second sheet's conduction edge less the first's, and for a hole the first's valence edge less the second's. Where a sheet's two faces are of different elements, the one named last faces the other sheet. A polar sheet's free structure may be given either way up. No sheet's stability was tested. Structures are Cartesian, in Å.", "method": "Each free sheet is relaxed in r²SCAN+rVV10 within its structure type, after a rough relaxation in PBEsol. Its band edges against the vacuum are HSE06's, with r²SCAN's shift by spin–orbit coupling. A slightly strained common cell, relaxed in r²SCAN+rVV10, adds the dipole that joining makes. It stands for a twisted or incommensurate stack, on which the spacing and binding depend. The sheets' mixing of states and screening of each other are left out, as are excitons, and an alloy is one ordered cell. All is in VASP, without spin polarisation.", "check_against_measurements": {"summary": "No barrier for electrons was scored against a measurement in this family. Five between dichalcogenides of Mo, W or Pt were missed by 0.07 eV on average (Baranowski 2017, Li 2021, Catanzaro 2023, Zhao 2024, Zhang 2025). The one that was found for another sheet, from MoS₂ into BN, is converted from two measurements for holes that disagree (Xing 2020, Huberich 2026), and the calculation is 1.3 eV under their mean. The barrier for holes failed its check, mostly through doubtful measurements that it missed by up to 2.8 eV, as from WSe₂ into SnS₂ (Zribi 2019). It was 0.4 to 0.5 eV too small into BN from three dichalcogenides (Ulstrup 2019, Sushko 2020, Magorrian 2022), and 0.4 too large from MoSe₂ into PbI₂ (Xiao 2020). From WS₂ into GaS it is 0.97 eV, against 0.58 for stoichiometric GaS and 0.92 for a sulphur-poor film (Lu 2021). The least change below is a guess from those misses. No binding energy was checked.", "properties": {"barrier for electrons": {"bar": "unchecked", "least_change_taken_as_resolved": "0.6 eV"}}, "failed": {"barrier for holes": "an error in a change of 1.12 eV, against a bar of 0.35 and 1.07 for predicting no change, mostly through three doubtful measurements among nine"}}, "caution": "Some of these results are doubtful; see the notes after them.", "first": {"name": "SnS", "formula": "SnS", "structure_type": "puckered, like black phosphorus", "edges_against_the_facing_vacuum_eV": {"r2SCAN": {"valence": -4.925, "conduction": -3.03}, "HSE06": {"valence": -5.128, "conduction": -2.912}, "HSE06_with_spin_orbit_shift": {"valence": -5.123, "conduction": -2.997}}, "edges_in_this_cell's_zone": ["0.56 Å⁻¹ from Γ", "0.66 Å⁻¹ from Γ"], "gap_eV": 2.126, "least_direct_gap_eV": 2.324, "vacuum_rise_from_far_to_facing_side_eV": -0.0, "before_relaxing": {"symbols": ["Sn", "S", "Sn", "S"], "cell": [[4.026, 0.0, 0.0], [0.0, 4.4408, 0.0], [0.0, 0.0, 16.5864]], "positions": [[0.0, 0.177632, 9.5864], [2.013, 2.042768, 9.5864], [2.013, 2.398032, 7.0], [0.0, -0.177632, 7.0]]}, "relaxed": {"symbols": ["Sn", "S", "Sn", "S"], "cell": [[3.966142, 0.0, 0.0], [0.0, 4.347258, 0.0], [0.0, 0.0, 16.953471]], "positions": [[0.0, 0.215361, 9.953471], [1.983071, 1.958268, 9.53263], [1.983071, 2.38899, 7.0], [0.0, 4.131897, 7.420841]]}}, "second": {"name": "GaS", "formula": "GaS", "structure_type": "like GaSe, with pairs of bonded cations", "edges_against_the_facing_vacuum_eV": {"r2SCAN": {"valence": -6.477, "conduction": -3.628}, "HSE06": {"valence": -6.811, "conduction": -3.51}, "HSE06_with_spin_orbit_shift": {"valence": -6.807, "conduction": -3.509}}, "edges_in_this_cell's_zone": ["0.34 Å⁻¹ from Γ", "M"], "gap_eV": 3.297, "least_direct_gap_eV": 3.82, "vacuum_rise_from_far_to_facing_side_eV": 0.0, "before_relaxing": {"symbols": ["S", "Ga", "Ga", "S"], "cell": [[3.4958, 0.0, 0.0], [-1.7479, 3.027452, 0.0], [0.0, 0.0, 18.517846]], "positions": [[0.0, 2.018301, 7.0], [0.0, 0.0, 8.038923], [0.0, 0.0, 10.478923], [0.0, 2.018301, 11.517846]]}, "relaxed": {"symbols": ["S", "Ga", "Ga", "S"], "cell": [[3.574396, 0.0, 0.0], [-1.787198, 3.095518, 0.0], [0.0, 0.0, 18.595889]], "positions": [[-0.0, 2.063679, 7.0], [-0.0, 0.0, 8.078039], [-0.0, 0.0, 10.51785], [-0.0, 2.063679, 11.595889]]}}, "alignment": "type II, with electrons in GaS and holes in SnS, 1.56 eV apart", "barriers_from_first_into_second_eV": {"electron": -0.565, "hole": 1.736}, "stack": {"principal_strains": [[0.0117, -0.0072], [0.0074, -0.0113]], "spacing_A": 3.476, "rigid_binding_meV_per_A2": 14.9, "rise_of_second_sheet_by_the_dipole_eV": -0.053, "before_relaxing": {"symbols": ["Sn", "S", "Sn", "S", "Sn", "S", "Sn", "S", "Sn", "S", "Sn", "S", "Sn", "S", "Sn", "S", "Sn", "S", "Sn", "S", "Sn", "S", "Sn", "S", "Sn", "S", "Sn", "S", "S", "Ga", "Ga", "S", "S", "Ga", "Ga", "S", "S", "Ga", "Ga", "S", "S", "Ga", "Ga", "S", "S", "Ga", "Ga", "S", "S", "Ga", "Ga", "S", "S", "Ga", "Ga", "S", "S", "Ga", "Ga", "S", "S", "Ga", "Ga", "S", "S", "Ga", "Ga", "S", "S", "Ga", "Ga", "S"], "cell": [[9.506814, 0.0, 0.0], [0.830021, 12.751183, 0.0], [0.0, 0.0, 25.42836]], "positions": [[4.981762, 10.839344, 9.953471], [5.770083, 8.28743, 9.53263], [6.162017, 8.106948, 7.0], [8.545603, 9.198229, 7.420841], [8.937537, 9.017747, 9.953471], [9.725858, 6.465833, 9.53263], [0.610977, 6.28535, 7.0], [2.994563, 7.376631, 7.420841], [3.386497, 7.196149, 9.953471], [4.174818, 4.644235, 9.53263], [4.566752, 4.463753, 7.0], [6.950338, 5.555034, 7.420841], [7.342272, 5.374552, 9.953471], [8.130592, 2.822637, 9.53263], [8.522527, 2.642155, 7.0], [1.399298, 3.733436, 7.420841], [1.791232, 3.552954, 9.953471], [2.579553, 1.00104, 9.53263], [2.971487, 0.820558, 7.0], [5.355073, 1.911839, 7.420841], [5.747007, 1.731357, 9.953471], [7.365348, 11.930625, 9.53263], [7.757282, 11.750143, 7.0], [9.310847, 0.090241, 7.420841], [1.025988, 12.660942, 9.953471], [1.814308, 10.109028, 9.53263], [2.206242, 9.928546, 7.0], [4.589828, 11.019827, 7.420841], [7.201223, 8.670788, 18.42836], [7.903155, 10.602786, 17.350321], [7.903155, 10.602786, 14.91051], [7.201223, 8.670788, 13.832471], [7.83911, 5.193193, 18.42836], [8.541041, 7.125191, 17.350321], [8.541041, 7.125191, 14.91051], [7.83911, 5.193193, 13.832471], [8.476996, 1.715598, 18.42836], [9.178928, 3.647595, 17.350321], [9.178928, 3.647595, 14.91051], [8.476996, 1.715598, 13.832471], [3.819656, 9.829987, 18.42836], [4.521588, 11.761985, 17.350321], [4.521588, 11.761985, 14.91051], [3.819656, 9.829987, 13.832471], [4.457543, 6.352391, 18.42836], [5.159474, 8.284389, 17.350321], [5.159474, 8.284389, 14.91051], [4.457543, 6.352391, 13.832471], [5.095429, 2.874796, 18.42836], [5.797361, 4.806794, 17.350321], [5.797361, 4.806794, 14.91051], [5.095429, 2.874796, 13.832471], [6.563337, 12.148384, 18.42836], [6.435247, 1.329198, 17.350321], [6.435247, 1.329198, 14.91051], [6.563337, 12.148384, 13.832471], [1.075976, 7.51159, 18.42836], [1.777907, 9.443588, 17.350321], [1.777907, 9.443588, 14.91051], [1.075976, 7.51159, 13.832471], [1.713862, 4.033995, 18.42836], [2.415794, 5.965992, 17.350321], [2.415794, 5.965992, 14.91051], [1.713862, 4.033995, 13.832471], [2.351749, 0.556399, 18.42836], [3.05368, 2.488397, 17.350321], [3.05368, 2.488397, 14.91051], [2.351749, 0.556399, 13.832471], [9.944904, 10.989185, 18.42836], [0.31, 0.17, 17.350321], [0.31, 0.17, 14.91051], [9.944904, 10.989185, 13.832471]]}, "relaxed": {"symbols": ["Sn", "S", "Sn", "S", "Sn", "S", "Sn", "S", "Sn", "S", "Sn", "S", "Sn", "S", "Sn", "S", "Sn", "S", "Sn", "S", "Sn", "S", "Sn", "S", "Sn", "S", "Sn", "S", "S", "Ga", "Ga", "S", "S", "Ga", "Ga", "S", "S", "Ga", "Ga", "S", "S", "Ga", "Ga", "S", "S", "Ga", "Ga", "S", "S", "Ga", "Ga", "S", "S", "Ga", "Ga", "S", "S", "Ga", "Ga", "S", "S", "Ga", "Ga", "S", "S", "Ga", "Ga", "S", "S", "Ga", "Ga", "S"], "cell": [[9.506814, 0.0, 0.0], [0.830021, 12.751183, 0.0], [0.0, 0.0, 25.0339]], "positions": [[4.98121, 10.833808, 9.946528], [5.774304, 8.305875, 9.557838], [6.155058, 8.093498, 7.009103], [8.549574, 9.205094, 7.414818], [8.939724, 9.002136, 9.954068], [9.729773, 6.471361, 9.556222], [0.603738, 6.270852, 7.010226], [2.998247, 7.393644, 7.409557], [3.375205, 7.184934, 9.950927], [4.177092, 4.656627, 9.560673], [4.561364, 4.447108, 7.012863], [6.953226, 5.571143, 7.377655], [7.313081, 5.368017, 9.920387], [8.13357, 2.839855, 9.549126], [8.519263, 2.624363, 7.006479], [1.404884, 3.750296, 7.374998], [1.771953, 3.528145, 9.911324], [2.593491, 1.0079, 9.53428], [2.968083, 0.802197, 7.0], [5.359699, 1.929062, 7.403852], [5.742665, 1.704422, 9.937548], [7.385519, 11.934511, 9.538526], [7.755043, 11.72983, 7.003584], [9.314857, 0.105937, 7.415517], [1.023064, 12.649735, 9.953545], [1.825804, 10.128592, 9.556094], [2.203821, 9.911608, 7.010854], [4.593702, 11.033724, 7.409272], [7.190937, 8.671588, 18.018761], [7.898934, 10.60545, 16.937215], [7.899403, 10.604891, 14.492646], [7.184276, 8.667765, 13.41303], [7.834568, 5.191177, 18.021033], [8.541255, 7.123066, 16.939735], [8.5472, 7.131197, 14.500322], [7.842745, 5.187324, 13.440069], [8.470108, 1.712937, 18.021377], [9.19365, 3.641727, 16.945198], [9.191673, 3.63538, 14.509895], [8.469771, 1.71699, 13.407696], [3.814332, 9.830741, 18.027549], [4.52681, 11.753399, 16.938031], [4.525649, 11.752165, 14.492359], [3.811329, 9.82324, 13.406026], [4.454036, 6.353822, 18.0339], [5.159254, 8.280865, 16.9419], [5.159542, 8.280533, 14.499635], [4.460083, 6.350289, 13.40465], [5.08598, 2.877503, 18.023679], [5.798352, 4.811247, 16.944911], [5.797025, 4.812157, 14.506401], [5.084423, 2.888906, 13.419658], [6.553229, 12.151386, 18.02307], [6.434615, 1.33439, 16.940134], [6.435007, 1.336579, 14.494799], [6.552958, 12.154029, 13.404442], [1.068431, 7.517305, 18.01641], [1.789859, 9.451283, 16.939102], [1.789164, 9.449111, 14.49756], [1.067571, 7.518472, 13.410614], [1.716651, 4.035941, 18.01607], [2.431145, 5.976498, 16.942936], [2.433117, 5.98771, 14.502238], [1.717149, 4.040817, 13.448764], [2.349283, 0.549545, 18.026282], [3.060797, 2.474752, 16.941593], [3.062447, 2.471204, 14.50416], [2.35045, 0.552548, 13.398235], [9.935389, 10.993047, 18.013101], [0.324737, 0.173177, 16.937642], [0.32489, 0.17412, 14.492315], [9.93837, 10.990458, 13.415005]]}}, "notes_on_the_results": {"warnings": ["One barrier is too near zero for this method to settle the type of alignment."]}, "run_times": ["r²SCAN+rVV10 relaxation of a free sheet in VASP, on 8×8 k-points (4 atoms): 1,563 s on 16 vCPUs (AMD EPYC).", "r²SCAN and HSE06 bands of a free sheet in VASP, on 12×12 k-points (4 atoms): 526 s on 16 vCPUs (AMD EPYC).", "r²SCAN bands of a free sheet with spin–orbit coupling in VASP, on 36×36 k-points, 2 runs (4 atoms): 1,015 to 2,094 s each on 16 vCPUs (AMD EPYC).", "r²SCAN+rVV10 relaxation of a free sheet in VASP, on 9×9 k-points (4 atoms): 364 s on 16 vCPUs (AMD EPYC).", "r²SCAN and HSE06 bands of a free sheet in VASP, on 18×18 k-points (4 atoms): 616 s on 16 vCPUs (AMD EPYC).", "r²SCAN+rVV10 search for the stack's spacing in VASP, on 3×2 k-points (72 atoms): 3,023 s on 60 vCPUs (Intel Xeon).", "r²SCAN+rVV10 relaxation of the stack in VASP, on 3×2 k-points (72 atoms): 1,635 s on 60 vCPUs (Intel Xeon).", "r²SCAN+rVV10 energy and dipole of the stack in VASP, on 3×2 k-points (72 atoms): 904 s on 60 vCPUs (Intel Xeon).", "r²SCAN+rVV10 energy and dipole of the stack's lower sheet in VASP, on 3×2 k-points (28 atoms): 287 s on 60 vCPUs (Intel Xeon).", "r²SCAN+rVV10 energy and dipole of the stack's upper sheet in VASP, on 3×2 k-points (44 atoms): 804 s on 60 vCPUs (Intel Xeon)."]}